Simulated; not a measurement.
{"series": "Adsorption of H2S on bixbyite In₂O₃(111), beyond DFT", "what_changes": "how the surface is ended", "about": "These values are gathered from the members' own records, and the series may have further members that aren't given here. A pair of members is compared in the methods that have both. The methods disagree on it if two put it in opposite orders, each by more than any stated margin, and it's otherwise too close to tell if one is within that margin. Signs are counted likewise. A percentage is null where the mean size is within the margin. Agreement between methods doesn't show that they're right.", "quantities": [{"quantity": "adsorption energy, in eV", "methods_and_checks": ["Plane-wave PAW DFT, with one adsorbate in a periodic slab's cell. A learned potential proposed the poses, r²SCAN+rVV10 relaxed the best, and the other functionals took its lowest structure, which they relaxed again on metals and left as it was elsewhere, so another form may be lower in them. Each value is for the lowest structure found in which the adsorbate stays whole, counted from the clean slab and the free adsorbate, and is negative for binding. A member that reacted in every start, or in effect in its lowest structure, is missing. Reactions weren't searched for and no barrier was calculated, so a member with no remark on a lower product may be only metastable too. Members can also differ in their cell, as each one's coverage shows, and unlike surfaces in their slab's thickness and in how fully they're ended. The methods beyond DFT are single points on r²SCAN+rVV10's structures. The RPA takes the whole slab and PBEsol's orbitals, and rSE adds renormalised single excitations. A CCSD(T)-corrected value is RPA+rSE's on the slab, or failing that r²SCAN+rVV10's, plus CCSD(T)'s difference from it on a capped cluster."], "members": [{"member": "bare bixbyite In₂O₃(111)", "note": "0.6 per nm²; S bonded to the surface's In at 2.82 Å, hydrogen-bonded; the search also met a lower product of a reaction, at -2.35 eV in r²SCAN+rVV10; in r²SCAN+rVV10 its class is unchecked against measurements; in RPA+rSE its class passed our check against measurements", "RPA+rSE": -0.62, "RPA": -0.51, "r²SCAN+rVV10": -0.71, "rev-vdW-DF2": -0.6, "RPBE-D3": -0.55, "HSE06-D3": -0.72, "ωB97M-V": -0.64}, {"member": "fluorinated bixbyite In₂O₃(111), with 3.4 bridging F per nm²", "note": "0.6 per nm²; S bonded to the surface's In at 2.73 Å, hydrogen-bonded; the search also met a lower product of a reaction, at -1.08 eV in r²SCAN+rVV10; in r²SCAN+rVV10 its class is unchecked against measurements; in RPA+rSE its class is unchecked against measurements", "RPA+rSE": -0.76, "RPA": -0.66, "r²SCAN+rVV10": -0.88, "rev-vdW-DF2": -0.77, "RPBE-D3": -0.69, "HSE06-D3": -0.92, "ωB97M-V": -0.79}, {"member": "hydroxylated bixbyite In₂O₃(111), with 3.4 bridging OH per nm²", "note": "0.6 per nm²; hydrogen-bonded; the search also met a lower product of a reaction, at -1.50 eV in r²SCAN+rVV10; in r²SCAN+rVV10 its class is unchecked against measurements; in RPA+rSE its class is unchecked against measurements", "RPA+rSE": -0.54, "RPA": -0.4, "r²SCAN+rVV10": -0.62, "rev-vdW-DF2": -0.56, "RPBE-D3": -0.57, "HSE06-D3": -0.66, "ωB97M-V": -0.52}], "agreement": {"margin": 0.05, "all methods": {"on_each_member's_sign": {"agree": 3, "disagree": 0}, "on_each_pair's_order": {"agree": 2, "disagree": 0, "too_close_to_tell": 1}}, "RPA against RPA+rSE": {"on_each_member's_sign": {"agree": 3, "disagree": 0}, "on_each_pair's_order": {"agree": 3, "disagree": 0}, "mean_difference": 0.117, "mean_absolute_difference_as_percent_of_the_mean_size": 18.2, "mean_absolute_difference_in_changes_between_members_as_percent_of_their_mean_size": 18.2}, "r²SCAN+rVV10 against RPA+rSE": {"on_each_member's_sign": {"agree": 3, "disagree": 0}, "on_each_pair's_order": {"agree": 3, "disagree": 0}, "mean_difference": -0.0967, "mean_absolute_difference_as_percent_of_the_mean_size": 15.1, "mean_absolute_difference_in_changes_between_members_as_percent_of_their_mean_size": 18.2}, "rev-vdW-DF2 against RPA+rSE": {"on_each_member's_sign": {"agree": 3, "disagree": 0}, "on_each_pair's_order": {"agree": 2, "disagree": 0, "too_close_to_tell": 1}, "mean_difference": -0.00333, "mean_absolute_difference_as_percent_of_the_mean_size": 2.6, "mean_absolute_difference_in_changes_between_members_as_percent_of_their_mean_size": 18.2}, "RPBE-D3 against RPA+rSE": {"on_each_member's_sign": {"agree": 3, "disagree": 0}, "on_each_pair's_order": {"agree": 2, "disagree": 0, "too_close_to_tell": 1}, "mean_difference": 0.0367, "mean_absolute_difference_as_percent_of_the_mean_size": 8.9, "mean_absolute_difference_in_changes_between_members_as_percent_of_their_mean_size": 45.5}, "HSE06-D3 against RPA+rSE": {"on_each_member's_sign": {"agree": 3, "disagree": 0}, "on_each_pair's_order": {"agree": 3, "disagree": 0}, "mean_difference": -0.127, "mean_absolute_difference_as_percent_of_the_mean_size": 19.8, "mean_absolute_difference_in_changes_between_members_as_percent_of_their_mean_size": 27.3}, "ωB97M-V against RPA+rSE": {"on_each_member's_sign": {"agree": 3, "disagree": 0}, "on_each_pair's_order": {"agree": 3, "disagree": 0}, "mean_difference": -0.01, "mean_absolute_difference_as_percent_of_the_mean_size": 3.6, "mean_absolute_difference_in_changes_between_members_as_percent_of_their_mean_size": 22.7}}}]}